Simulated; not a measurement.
{"formula": "LiYbBi", "space_group": "Pnma", "property": "band gap", "method": {"name": "HSE06, without phonons or spin–orbit coupling, but for the values that name the coupling", "program": "dft", "known_error": "In our tests on two compounds of divalent ytterbium, HSE06's gap without spin–orbit coupling was 0.3 and 0.85 eV narrower than the measured one."}, "notes": ["The change that spin–orbit coupling makes to the gap is from HSE06 made self-consistent with it.", "HSE06 puts ytterbium's filled 4f levels too high, so a gap that starts from them is too narrow, and far too narrow with the coupling.", "The remaining notes are on the crystal's structure and ground state.", "r²SCAN binds trivalent Yb too weakly, by about 0.6 eV for each Yb atom beyond its usual error, and divalent YbCl₂ by 0.4, in our tests against measurement."], "caution": "Some of these results are doubtful; see the notes after them.", "values": {"band_gap_eV": 0.4, "gap_type": "direct", "valence_top_at": "Γ", "conduction_bottom_at": "Γ", "least_direct_gap_eV": 0.4, "band_gap_with_spin_orbit_eV": 0.0}, "structure": {"cell": {"a": 7.585, "b": 4.687, "c": 8.342}, "sites": [["Li", "4c", 0.1592, 0.25, 0.0745], ["Yb", "4c", 0.0087, 0.25, 0.7077], ["Bi", "4c", 0.2669, 0.25, 0.4037]], "relaxed_in": "r²SCAN+rVV10", "starting_structure": "a calculated one from the Materials Project"}, "ground_state": {"method": "r²SCAN+rVV10", "program": "dft", "energy_above_hull_meV_per_atom": 0, "band_gap_eV": 0.0, "band_gap_with_spin_orbit_eV": 0.0, "magnetic_order": "none"}, "notes_on_the_results": {"notes": ["With the coupling, any gap is under 0.05 eV.", "The remaining notes are on the crystal's structure and ground state.", "r²SCAN puts ytterbium's filled 4f states too high, which often closes a gap. In that functional the crystal's electrons nearly fill whole bands, so the real one may well be a semiconductor.", "Spin–orbit coupling takes the ground state's density of states at the Fermi level from 0.22 to 4.99 per eV per atom. So large a change may come from a sharp peak, and is then unreliable."]}, "run_times": {"this_property": ["HSE06 single point with band energies, 8 runs (12 atoms): from 87 s (18 k-points, bands at 5 k-points) to 4.6 min (45 k-points, bands at 12 k-points) on 16 vCPUs (AMD EPYC), summing to 24 min.", "HSE06+SOC single point with band energies, 2 runs (12 atoms, 45 k-points): 12 min (bands at 1 k-point) and 12 min (bands at 7 k-points) on 32 vCPUs (AMD EPYC).", "Together these used 19 vCPU-hours."]}}